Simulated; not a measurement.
{"formula": "AuSe", "space_group": "C2/m", "property": "band gap", "method": {"name": "HSE06, without phonons or spin–orbit coupling, but for the values that name the coupling", "program": "dft", "known_error": "In our tests HSE06 closed several narrow gaps, of up to 0.3 eV, and an optical one of 0.75 eV. A zero can also be false where the real crystal has a lower symmetry."}, "notes": ["The calculation keeps the crystal's symmetry, so it could miss a gap that needs orbitals or charges to order, or atoms to pair."], "values": {"band_gap_eV": 0.0, "band_gap_with_spin_orbit_eV": 0.0}, "measured": ["Measured on AuSe (α, C2/m): band gap 0.6 eV (bulk).", "Measured on AuSe (β, C2/m): band gap 0.7 eV (bulk)."], "structure": {"cell": {"a": 12.225, "b": 3.725, "c": 8.444, "beta": 102.21}, "sites": [["Au", "4i", 0.037, 0, 0.2963], ["Au", "4i", 0.3501, 0, 0.9879], ["Se", "4i", 0.3253, 0, 0.6936], ["Se", "4i", 0.3988, 0, 0.2824]], "relaxed_in": "r²SCAN+rVV10", "starting_structure": "a measured one from the Crystallography Open Database"}, "ground_state": {"method": "r²SCAN+rVV10", "program": "dft", "energy_above_hull_meV_per_atom": 0, "band_gap_eV": 0.0, "band_gap_with_spin_orbit_eV": 0.0, "magnetic_order": "none"}, "notes_on_the_results": {"notes": ["The valence and conduction bands overlap, by at least 0.44 eV.", "When HSE06 is made self-consistent with spin–orbit coupling, any gap is still under 0.05 eV."]}, "run_times": {"this_property": ["HSE06 single point with band energies (8 atoms, 96 k-points, bands at 5 k-points): 79 min on 16 vCPUs (AMD EPYC).", "HSE06+SOC single point with band energies (8 atoms, 96 k-points, bands at 3 k-points): 4.6 h on 32 vCPUs (AMD EPYC).", "Together these used 168 vCPU-hours."]}}